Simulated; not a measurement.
{"formula": "K2LiTiAs2", "space_group": "Ibam", "property": "relaxed structure and formation energy", "method": {"name": "r²SCAN+rVV10", "program": "dft"}, "notes": ["A learned potential took the relaxation's first steps, and DFT finished it. No distortion of lower symmetry was looked for, except any that an order of spins or orbitals brings, so the crystal may be unstable against one.", "The hull is built from a list of measured and predicted phases of these elements, in the same method. Most of those were relaxed by a learned potential and then loosely by DFT, which in a few left the potential's cell as it was.", "In our tests the cohesive energies of 22 transition metals missed by 0.4 eV per atom on average, and a compound carries its elements' errors in proportion.", "Our list of phases has no other structure of this formula, so none was compared.", "Its gap is called direct or indirect in the zone of the magnetic cell, which is twice as large as the crystal's primitive cell and folds its bands.", "Without a U, the gap in r²SCAN+rVV10 of a compound with moments on an open d shell can be several times too narrow.", "r²SCAN+rVV10 can choose the wrong magnetic order, or give one to a crystal that really has none."], "values": {"formation_energy_eV_per_atom": -0.845, "energy_above_hull_meV_per_atom": 0, "cohesive_energy_eV_per_atom": 3.26, "band_gap_eV": 0.76, "gap_is_direct": false, "least_direct_gap_eV": 0.81, "density_g_per_cm3": 3.11, "volume_Å3_per_atom": 25.18, "magnetic_order": "antiferromagnetic", "kind_of_order_is_decided_in_this_method": true, "net_moment_μB_per_formula_unit": 0.0, "dimensions_of_bonding": 3, "is_polar": false, "nearest_neighbours_Å": {"Ti–As": 2.55, "Li–As": 2.72, "K–Li": 3.39}, "neighbours": {"K": "2 Li at 3.39 Å, 5 As at 3.40 to 3.51 Å, 2 Ti at 3.57 Å and 4 K (2 at 3.85 and 2 at 3.87 Å) [1 more As at 4.03 Å]", "Li": "4 As at 2.72 Å, 2 Li at 3.16 Å, 2 Ti at 3.21 Å and 4 K at 3.39 Å [LiAs₄ tetrahedron, angles 100 to 120°]", "Ti": "4 As at 2.55 Å, 2 Ti at 3.16 Å, 2 Li at 3.21 Å and 4 K at 3.57 Å [TiAs₄ tetrahedron, angles 104 to 115°]", "As": "2 Ti at 2.55 Å, 2 Li at 2.72 Å and 5 K at 3.40 to 3.51 Å"}, "lowest_mixture_of_other_formulas": [{"formula": "K8TiAs4", "space_group": "Fd-3m", "share_of_atoms": 0.361, "formation_energy_eV_per_atom": -0.641, "structure_is_by_analogy": true}, {"formula": "K2TiAs2", "space_group": "Ibam", "share_of_atoms": 0.278, "formation_energy_eV_per_atom": -0.807, "structure_is_from": "Alexandria"}, {"formula": "Li3As", "space_group": "P6_3/mmc", "share_of_atoms": 0.222, "formation_energy_eV_per_atom": -0.815, "structure_is_from": "the Materials Project"}, {"formula": "Ti3As2", "space_group": "Pnma", "share_of_atoms": 0.139, "formation_energy_eV_per_atom": -1.044, "structure_is_by_analogy": true}], "energy_above_that_mixture_meV_per_atom": -63}, "structure": {"cell": {"a": 6.416, "b": 14.919, "c": 6.313}, "sites": [["K", "8j", 0.2194, 0.1774, 0], ["Li", "4a", 0, 0, 0.25], ["Ti", "4b", 0.5, 0, 0.25], ["As", "8j", 0.2282, 0.4084, 0]], "relaxed_in": "r²SCAN+rVV10", "before_relaxation": {"source": "a calculated one, made by putting other elements into a structure from the Materials Project or the Crystallography Open Database and relaxing it with the learned potential PET-OMat", "space_group": "Ibam", "cell": {"a": 6.435, "b": 15.346, "c": 6.333}, "sites": [["K", "8j", 0.2223, 0.1749, 0], ["Li", "4a", 0, 0, 0.25], ["Ti", "4b", 0.5, 0, 0.25], ["As", "8j", 0.2274, 0.4099, 0]]}}, "notes_on_the_results": {"notes": ["Through its 4 As, Li shares edges with 2 Li and 2 Ti, and corners with 4 Ti. Through its 4 As, Ti shares edges with 2 Li and 2 Ti, and corners with 4 Li. That count leaves out K.", "The formation energy is relative to bcc K, bcc Li, ω-Ti (lower in r²SCAN+rVV10 than its usual form) and grey As.", "The relaxed crystal is itself among the listed phases, one built by analogy with a form of K₂LiMnAs₂."], "on_the_method": {"known_error": "On compounds with a large volume per atom in our tests, it missed measured formation enthalpies by 0.06 eV per atom and volumes by 1.7% on average. Its competing phases and elements may have used any of our builds. Put on one zero, their energies agreed within 0.13 meV per atom in nine of ten, but about one magnetic run in fifty ended in another state."}}, "run_times": {"relaxation_and_ground_state": ["r²SCAN+rVV10 single point, 5 runs (12 atoms): from 6 s (36 k-points, light settings) to 38 s (32 k-points, spin-polarised) on 4 vCPUs (Intel Xeon), summing to 93 s.", "r²SCAN+rVV10 single point, 9 runs (spin-polarised): from 7 s (24 atoms, 18 k-points, light settings) to 30 s (24 atoms, 64 k-points) on 16 vCPUs, summing to 2.3 min.", "r²SCAN+rVV10 relaxation (12 atoms, 64 k-points, spin-polarised, 5 steps): 38 s on 16 vCPUs (Intel Xeon).", "r²SCAN+rVV10 single point (12 atoms, 36 k-points, spin-polarised, light settings): 1.8 min on 4 vCPUs (Intel Xeon).", "r²SCAN+rVV10 single point with band energies, 2 runs (24 atoms, 64 k-points, spin-polarised): 33 s (bands at 36 k-points) and 73 s (bands at 90 k-points) on 16 vCPUs (Intel Xeon).", "Together these used 89 vCPU-minutes."]}}